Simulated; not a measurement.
{"material": "amorphous Si₆₅Mg₃₅ oxide", "nominal_atomic_percent": {"Mg": 13.21, "O": 62.26, "Si": 24.53}, "how_its_cells_were_made": "The learned potential PET-MAD-S 1.6 cooled 6 melts of about 98 atoms (starting temperature 3400 to 4100 K) at 75 to 90 K/ps, with its pressure corrected to DFT's, to 45% of their starting temperature, and then to 300 K in a few ps. VASP, in r²SCAN+rVV10 without spin, then relaxed each glass's atoms and volume at 0 K. Springs kept the hot anions from pairing. So fast a quench leaves more disorder than a real glass has, and the composition may really crystallise or unmix.", "cells": 6, "density": {"method": "The volume that VASP's r²SCAN+rVV10 gave after the learned potential's quench.", "known_error": "It was 4% from the measured density (root mean square) in 45 oxide glasses and dense films.", "g_per_cm3": 2.58}, "thermal_conductivity": {"method": "Calculated by the harmonic theory of Allen and Feldman, in r²SCAN+rVV10 without spin, by our plane-wave PAW DFT code. That relaxed each cell's atoms again at its volume, to 0.003 eV/Å, and found its force constants by perturbation theory, at 500 eV and Γ. They were interpolated to 4×4×4 wavevectors, with the long-ranged forces of the Born charges. A mode's diffusivity sums its couplings to the others by the heat flux, and we gave that sum's delta function a Gaussian's standard deviation of 1.4 to 1.5 meV, which is four spacings of the lower half of the modes. The modes have Bose–Einstein statistics, and the structure is frozen at every temperature. Anharmonicity, the long free paths of sound waves, any electrons' heat and a film's interfaces are left out.", "known_error": "It usually reads low, and it failed its check on films. For about 55 bulk oxide glasses at room temperature, it gave a median 0.8 of the measured value, and 0.65 to 1.1 for eight in ten. About a quarter of those were measured as diffusivities, which we multiplied by our own heat capacities. For 19 oxide and nitride films the median was 0.8 too, but that range was 0.5 to 1.6, and it predicted the changes between one laboratory's films no better than assuming none. In–Zn and In–Ga–Zn oxides read 0.45 to 0.75, and no oxide of Hf or Zr could be checked. Other temperatures are nearly unchecked, and the cold values can be much lower still, as Si₃N₄'s was at 100 K.", "numerical_tests": "In tests on three to fourteen oxide cells each, other k-points, a higher cutoff or HSE06 moved the value at 300 K by under 2%. Twice the atoms moved Al₂O₃'s by 2%, and SiO₂'s by −1 ± 8%. VASP's force constants, with our own sum, agreed within 3% in two cells.", "at_300_k_w_per_m_k": 0.992, "its_standard_error_over_the_cells": 0.02, "by_cell_at_300_k_w_per_m_k": {"1": 1.06, "2": 0.999, "3": 0.977, "4": 0.99, "5": 1.01, "6": 0.918}, "thermal_diffusivity_at_300_k_mm2_per_s": 0.492, "by_temperature_w_per_m_k": {"100 K": 0.477, "150 K": 0.681, "200 K": 0.821, "250 K": 0.92, "300 K": 0.992, "400 K": 1.09, "500 K": 1.15, "600 K": 1.18}}, "minimum_thermal_conductivity": {"method": "Cahill and Pohl's formula, for comparison, with the speeds of sound from Voigt's averages of VASP's r²SCAN+rVV10 elastic constants. For those a learned potential proposed how the ions follow a strain.", "known_error": "For about 75 oxides and nitrides, the value at 300 K was a median 1.0 times the measured one, and 0.7 to 1.6 for eight in ten. Such cells' Young's moduli average about a fifth under the measured ones, so the speeds are probably a tenth low.", "longitudinal_and_transverse_speeds_km_per_s": [6.18, 3.57], "at_300_k_w_per_m_k": 1.1, "at_high_temperature_w_per_m_k": 1.3}, "thermodynamics": {"method": "Our harmonic sums over the same r²SCAN+rVV10 modes of our DFT code, at constant volume.", "known_error": "They weren't checked against measurements. They leave out anharmonicity, expansion, the glass transition and the configurational entropy.", "heat_capacity_j_per_g_k": {"100 K": 0.274, "150 K": 0.441, "200 K": 0.579, "250 K": 0.691, "300 K": 0.783, "400 K": 0.917, "500 K": 1.01, "600 K": 1.06}, "vibrational_entropy_at_300_k_j_per_k_and_mole_of_atoms": 14.7, "zero_point_energy_mev_per_atom": 95.8}, "vibrations": {"method": "Our sums over the same harmonic r²SCAN+rVV10 modes and Allen–Feldman diffusivities of our DFT code, with the cells pooled. A participation ratio is 1 where all atoms share a mode's energy equally.", "known_error": "They weren't checked against measurements. In four cells of various glasses, VASP's wavenumbers agreed within about 5 cm⁻¹ (root mean square). So small a cell describes the lowest band poorly, and overstates a localised mode's participation ratio.", "columns": ["per cent of the modes", "their mean diffusivity in mm²/s", "per cent of the conductivity at 300 K", "their mean participation ratio at Γ", "per cent of the infrared intensity at Γ, by the Born charges of every cell"], "by_wavenumber_per_cm": {"0 to 100": [5.1, 0.935, 15.2, 0.44, 0.3], "100 to 200": [12.7, 0.691, 27.2, 0.48, 1.4], "200 to 300": [13.7, 0.564, 22.2, 0.45, 3.2], "300 to 400": [13.6, 0.45, 15.8, 0.47, 6.0], "400 to 500": [12.8, 0.349, 10.0, 0.47, 11.4], "500 to 600": [9.2, 0.265, 4.6, 0.36, 7.9], "600 to 700": [5.0, 0.208, 1.6, 0.3, 4.0], "700 to 800": [4.9, 0.178, 1.1, 0.24, 5.4], "800 to 900": [3.7, 0.099, 0.4, 0.14, 6.7], "900 to 1000": [5.9, 0.123, 0.5, 0.13, 19.2], "1000 to 1100": [7.5, 0.195, 0.8, 0.18, 22.1], "1100 to 1200": [5.3, 0.259, 0.6, 0.14, 11.2], "1200 to 1300": [0.6, 0.239, 0.0, 0.06, 1.3]}}, "dielectric_response": {"method": "Perturbation theory in r²SCAN+rVV10 by our DFT code, on a shifted 2×2×2 mesh, with the ions' part from the harmonic modes at Γ. One soft mode can dominate that part in a cell, so these are medians over every cell.", "known_error": "These weren't themselves checked against measurements. In 356 oxide cells both constants were a median 2% above those of a method in VASP, whose static constant erred by about 25% against measured oxides. That one was 1.6 to 1.8 times too high for five of nine films with much La or Zr, and only 0.4 to 0.6 of the four highest measured constants, those of Nb₂O₅, SrTa₂O₆, LaLuO₃ and a bismuth borate.", "electronic_dielectric_constant": 2.43, "static_dielectric_constant": 5.96, "mean_born_charges_e": {"Mg": 2.02, "O": -1.66, "Si": 3.12}}, "run_times": ["r²SCAN+rVV10 relaxation, perturbation theory with a field and Allen–Feldman sums in our DFT code, 6 runs (98 to 101 atoms): 340 to 437 s each on 16 vCPUs (AMD EPYC)."]}